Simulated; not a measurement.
{"what": "The least recoil energy that knocks F off a surface, as in sputtering and in the ion step of plasma atomic layer etching", "surface": "bare TiN(100), then modified (N replaced by 3 F: 1 in the cell, or 1.4 per nm²)", "kick": "It's given to the F atom, along the outward normal.", "series": "Other records change the material, its ending, the modifier, its coverage, the kicked atoms or the angle.", "method": "Born–Oppenheimer molecular dynamics in plane-wave PAW DFT, with r²SCAN in VASP, a cutoff of 400 eV and no dipole correction. It has a shifted 2×2 mesh, Gaussian smearing of 0.2 eV, whose free energy it follows, and the PAW files F, N and Ti_pv.", "search": "The kicked atoms are given one common velocity, and the rest start still, at 0 K. Velocity Verlet moves them on VASP's forces, with no thermostat and a time step that keeps each move under about 0.1 Å. As bonds stretch, the electrons are solved again from spin-polarised starts, and a lower state is taken. A trial near the threshold then goes back to about where that state became the lower. The energy that it still gains is added to the outward motion of the kicked atoms and their ligands. A trial ends once the leading atom has turned back, or has come clear, with whatever it carries, by 2.5 Å more than the covalent radii's sum and at least 4 Å, or by 0.8 Å less once it's over the whole slab and pulled by under 0.2 eV/Å. One that does neither in 1.6 ps or 700 steps, or that nears the slab's next image, counts as not leaving. One that is clear counts as leaving if it has energy to spare. That is its kinetic energy along the normal, less the binding that remains and the numerical drift of the total energy, of which a hot molecule, or one with atoms that weren't kicked, is charged only its rise's share. The binding comes from the slab and the fragment calculated apart, each neutral and as it stands. Kicks are tried until one that takes it off and one that doesn't lie within 6%. That assumes that a stronger kick never does less, which can fail where the atom runs into others or can take them with it. Where that seemed likely, a weaker kick was tried too.", "limits": "This is one site and one direction, and counts only the first flight. What leaves is taken to be neutral, and the electrons stay in their lowest state that was found. Their total spin is free to change, which a real flight may be too quick for, and would then cost more. There are no vibrations, which would spread the threshold, and no spin–orbit coupling, which would lower it for a heavy open-shell atom. It isn't the ion energy at which sputtering begins, since an ion passes on only part of its energy, and that has to be turned outwards.", "check_against_measurements": "Three thresholds in r²SCAN were checked against electron-beam damage. A threshold's largest part is the energy to free an atom, which was checked by 24 elements' cohesive energies, without zero-point or spin–orbit terms. In r²SCAN those are a mean of 0.36 eV (6%) off, and the differences between elements 0.51 eV (25%), of which 94% have the right sign. The three thresholds meet the marks that were set beforehand, and those differences miss theirs, of 20%. Neither check has a surface of this sort, so it's unchecked.", "slab": "Ti₃₂F₃N₃₁, over 71 Å². The slab was cut from the bulk crystal, with 4 atomic layers. The lowest 2 are held at the bulk's places. The modified layer is the lowest, in r²SCAN+rVV10 in our DFT code, of those that learned potentials proposed after 5,256 trial structures. A plasma leaves a layer that is less ordered, and often thicker. Its lattice is r²SCAN+rVV10's, from our DFT code. Its free atoms were relaxed in r²SCAN in VASP, to a largest force of 0.04 eV/Å.", "threshold_in_r²SCAN": {"eV": 9.85, "between_eV": [9.576, 9.946], "found": "where the spare energy vanishes, by interpolation", "the_F_leaves_just_above_it_as": "F", "ratio_to_the_frozen_removal_energy": 1.69}, "doubts": ["Some of these results are doubtful; see the notes after them."], "the_kicked_atoms": {"about": "In r²SCAN, before the kick. Bonds are judged by distance, up to 1.25 times the covalent radii's sum, but none is counted between a compound's cations, and only one for an H on a non-metal. Bader's charges scatter by about 0.1 e between like atoms.", "kicked_mass_Da": 19.0, "depth_of_the_F_under_the_highest_atom_Å": 2.01, "bonds_to_the_rest_Å": {"F–Ti": [2.25, 2.3, 2.3, 2.3, 2.3]}, "Bader_charges_e": {"the_kicked_F": -0.86, "mean_of_the_atoms_that_hold_it": {"Ti": 1.83}}}, "frozen_removal_energy": {"about": "The energy to take the kicked atoms far away with every atom frozen, theirs and the slab's, as single points on the r²SCAN structure. The slab and the free atoms are each neutral, and each the lowest that a few starting spins led to. The other methods start from r²SCAN's electronic states, and only rVV10 has long-range dispersion. Nothing relaxes, so it's more than a desorption energy.", "eV": {"r²SCAN": 5.84, "r²SCAN+rVV10": 5.95, "PBEsol": 5.93, "RPBE": 5.1}, "the_methods": "agree that it costs energy", "spread_eV": 0.85, "spread_%_of_r²SCAN's": 14.6, "moments_in_r²SCAN_μB": {"free F": 1, "the slab that is left": 0.0}}, "trials_in_r²SCAN": [{"kick_eV": 8.473, "outcome": "F comes clear, but would fall back", "after_fs": 207, "steps_calculated": 91, "highest_rise_Å": 4.87, "kinetic_energy_along_the_normal_eV": 0.13, "binding_that_remains_eV": 0.88, "spare_eV": -0.8, "gained_by_changes_of_spin_state_eV": 0.01, "drift_of_the_total_energy_%_of_the_kick": 0.7}, {"kick_eV": 9.22, "outcome": "F comes clear, but would fall back", "after_fs": 86, "steps_calculated": 51, "highest_rise_Å": 4.5, "kinetic_energy_along_the_normal_eV": 0.78, "binding_that_remains_eV": 1.45, "spare_eV": -0.73, "gained_by_changes_of_spin_state_eV": 0.01, "drift_of_the_total_energy_%_of_the_kick": 0.7}, {"kick_eV": 9.576, "outcome": "F comes clear, but would fall back", "after_fs": 74, "steps_calculated": 49, "highest_rise_Å": 4.36, "kinetic_energy_along_the_normal_eV": 1.29, "binding_that_remains_eV": 1.59, "spare_eV": -0.36, "gained_by_changes_of_spin_state_eV": 0.02, "drift_of_the_total_energy_%_of_the_kick": 0.7}, {"kick_eV": 9.946, "outcome": "F leaves", "after_fs": 77, "steps_calculated": 53, "highest_rise_Å": 4.73, "kinetic_energy_along_the_normal_eV": 1.66, "binding_that_remains_eV": 1.49, "spare_eV": 0.12, "gained_by_changes_of_spin_state_eV": 0.03, "drift_of_the_total_energy_%_of_the_kick": 0.5}, {"kick_eV": 10.73, "outcome": "F leaves", "after_fs": 63, "steps_calculated": 50, "highest_rise_Å": 4.47, "kinetic_energy_along_the_normal_eV": 2.73, "binding_that_remains_eV": 1.32, "spare_eV": 1.4, "gained_by_changes_of_spin_state_eV": 0.04, "drift_of_the_total_energy_%_of_the_kick": 0.2}, {"kick_eV": 11.32, "outcome": "F leaves", "after_fs": 55, "steps_calculated": 50, "highest_rise_Å": 4.29, "kinetic_energy_along_the_normal_eV": 3.55, "binding_that_remains_eV": 1.26, "spare_eV": 2.25, "gained_by_changes_of_spin_state_eV": 0.03, "drift_of_the_total_energy_%_of_the_kick": 0.3}, {"kick_eV": 11.94, "outcome": "F leaves", "after_fs": 55, "steps_calculated": 52, "highest_rise_Å": 4.48, "kinetic_energy_along_the_normal_eV": 4.32, "binding_that_remains_eV": 1.2, "spare_eV": 3.02, "gained_by_changes_of_spin_state_eV": 0.03, "drift_of_the_total_energy_%_of_the_kick": 0.9}], "the_slowest_flight_that_left": {"about": "In r²SCAN, after the kick of 9.946 eV. The rise, the kinetic energy and the pull are along the normal, for the centre of mass of the kicked atoms with any ligands that hung on them, less any that have broken away. Their moment is that within the PAW spheres, which hold only part of it.", "columns": ["fs", "rise_Å", "kinetic_energy_eV", "the_cell's_potential_energy_eV", "pull_back_eV_per_Å", "moment_μB"], "rows": [[5.41, 0.54, 9.45, 0.5, 1.73, 0.0], [11.08, 1.08, 8.0, 1.88, 3.77, 0.0], [16.33, 1.52, 6.15, 3.33, 4.17, 0.0], [23.67, 2.05, 4.47, 3.84, 2.13, 0.0], [32.08, 2.59, 3.55, 3.87, 1.57, 0.0], [39.88, 3.03, 2.91, 4.4, 1.38, 0.0], [50.36, 3.57, 2.26, 5.59, 1.0, 0.0], [60.09, 4.01, 1.93, 6.66, 0.53, 0.31], [72.62, 4.55, 1.72, 7.28, 0.27, 0.37]], "hardest_pull_eV_per_Å": 4.34, "at_a_rise_of_Å": 1.34, "as_F_comes_clear": {"angle_from_the_normal_deg": 0, "kinetic_energy_of_its_sideways_motion_eV": 0.0, "kinetic_energy_of_the_slab_eV": 1.08, "largest_move_of_an_atom_of_the_slab_Å": 1.33}}, "least_energy_of_a_particle_that_could_give_the_kick": {"about": "By the kinematics of one elastic head-on collision, from the r²SCAN threshold. They hold only for one direct hit from behind the atom, as by an electron that has crossed a thin foil, and aren't thresholds for a plasma's ions.", "an_ion_eV": {"He": 17.1, "Ne": 9.86, "Ar": 11.3, "Kr": 16.3, "Xe": 22.3}, "an_electron_keV": 79.2}, "tests_of_the_method": {"The frozen removal energy in r²SCAN on a shifted 4×4 mesh": {"eV": 5.9, "difference_eV": 0.06, "difference_%": 1.0}}, "structure": {"about": "In Å, with atoms counted from 0.", "cell": [[8.449, 0.0, 0.0], [0.0, 8.449, 0.0], [0.0, 0.0, 22.3]], "symbols": ["Ti", "Ti", "Ti", "Ti", "Ti", "Ti", "Ti", "Ti", "N", "N", "N", "N", "N", "N", "N", "N", "Ti", "Ti", "Ti", "Ti", "Ti", "Ti", "Ti", "Ti", "N", "N", "N", "N", "N", "N", "N", "N", "Ti", "Ti", "Ti", "Ti", "Ti", "Ti", "Ti", "Ti", "N", "N", "N", "N", "N", "N", "N", "N", "Ti", "Ti", "Ti", "Ti", "Ti", "Ti", "Ti", "Ti", "N", "N", "N", "N", "N", "N", "N", "F", "F", "F"], "positions": [[2.112, 4.224, 2.0], [4.224, 6.336, 2.0], [2.112, 0.0, 2.0], [4.224, 2.112, 2.0], [6.336, 4.224, 2.0], [0.0, 6.336, 2.0], [6.336, 0.0, 2.0], [0.0, 2.112, 2.0], [4.224, 4.224, 2.0], [6.336, 6.336, 2.0], [4.224, 0.0, 2.0], [6.336, 2.112, 2.0], [0.0, 4.224, 2.0], [2.112, 6.336, 2.0], [0.0, 0.0, 2.0], [2.112, 2.112, 2.0], [4.224, 4.224, 4.112], [6.336, 6.336, 4.112], [4.224, 0.0, 4.112], [6.336, 2.112, 4.112], [0.0, 4.224, 4.112], [2.112, 6.336, 4.112], [0.0, 0.0, 4.112], [2.112, 2.112, 4.112], [6.336, 4.224, 4.112], [0.0, 6.336, 4.112], [6.336, 0.0, 4.112], [0.0, 2.112, 4.112], [2.112, 4.224, 4.112], [4.224, 6.336, 4.112], [2.112, 0.0, 4.112], [4.224, 2.112, 4.112], [6.388, 4.246, 6.275], [0.0, 6.337, 6.084], [6.388, -0.022, 6.275], [0.0, 2.112, 6.284], [2.061, 4.246, 6.275], [4.224, 6.337, 6.34], [2.061, -0.022, 6.275], [4.224, 2.112, 6.254], [0.0, 4.245, 6.328], [2.091, 6.337, 6.286], [0.0, -0.02, 6.328], [2.12, 2.112, 6.253], [4.224, 4.215, 6.262], [6.358, 6.337, 6.287], [4.224, 0.01, 6.262], [6.329, 2.112, 6.253], [0.0, 4.045, 8.563], [2.298, 6.337, 8.314], [0.0, 0.179, 8.563], [2.138, 2.112, 8.279], [4.224, 4.195, 8.273], [6.151, 6.337, 8.314], [4.224, 0.029, 8.273], [6.311, 2.112, 8.279], [2.111, 4.242, 8.4], [4.224, 6.337, 8.522], [2.111, -0.018, 8.4], [4.224, 2.112, 8.416], [6.338, 4.242, 8.399], [6.338, -0.018, 8.399], [0.0, 2.112, 8.487], [-0.002, -0.236, 10.349], [0.0, 6.337, 8.338], [-0.002, 4.461, 10.349]], "held_atoms": [0, 1, 2, 3, 4, 5, 6, 7, 8, 9, 10, 11, 12, 13, 14, 15, 16, 17, 18, 19, 20, 21, 22, 23, 24, 25, 26, 27, 28, 29, 30, 31], "kicked_atoms": [64], "direction_of_the_kick": [0, 0, 1], "moves_of_over_0.2_Å_by_the_end_of_the_trial_at_9.946_eV": {"Ti 33": [0.0, 0.0, 0.26], "Ti 48": [0.0, -0.05, 0.38], "Ti 50": [0.0, 0.05, 0.38], "N 62": [0.0, 0.0, -0.27], "F 63": [0.0, 1.33, 0.03], "F 64": [0.0, 0.0, 4.73], "F 65": [0.0, -1.33, 0.03]}}, "notes_on_the_results": {"doubts": ["At 9.576 eV much binding remained where the trajectory stopped, 1.59 eV (17% of the kick). That usually means that the fragment still shares charge with the slab, which r²SCAN exaggerates. Any further loss to the slab is neglected."]}, "run_times": ["r²SCAN relaxation in VASP (66 atoms): 1,755 s on 32 vCPUs (Intel Xeon).", "single point in VASP (r²SCAN), 11 runs (65 to 66 atoms): 311 to 638 s each on 32 vCPUs (AMD EPYC, Intel Xeon).", "single points of a free atom or molecule in VASP, in several spin states (r²SCAN) (1 atoms): 45 s on 16 vCPUs (AMD EPYC).", "a leg of a r²SCAN trajectory in VASP, 14 runs (66 atoms): 1,510 to 6,371 s each on 32 vCPUs (AMD EPYC).", "single points in VASP (r²SCAN, r²SCAN+rVV10, PBEsol, RPBE), 2 runs (65 to 66 atoms): 260 to 388 s each on 32 vCPUs (AMD EPYC).", "single points of a free atom or molecule in VASP, in several spin states (r²SCAN, r²SCAN+rVV10, PBEsol, RPBE) (1 atoms): 59 s on 16 vCPUs (AMD EPYC).", "r²SCAN single point in VASP, with Bader's charges by critic2 (66 atoms): 209 s on 32 vCPUs (Intel Xeon)."]}